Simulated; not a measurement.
{"material": "amorphous Sr₀.₆Zr₀.₄O₁.₀₂N₀.₂₅ on GaN", "family": "amorphous insulators on GaN and silicon carbide", "design": {"channel": "GaN", "host": "Sr", "guest": "Zr", "share": 0.4, "nitrogen": 0.2}, "what": "one cell of amorphous Sr₀.₆Zr₀.₄O₁.₀₂N₀.₂₅", "formula": "Sr27Zr18N12O45", "method": "Quenched from the melt with the learned potential PET-MAD, which also gave the vibrations, and relaxed with its cell in r²SCAN (our DFT code). The gap with vibrations is from one snapshot, so its difference from the gap at rest is noisy. A gap is at Γ. It passes over one filled level for every 20 anions, and up to as many empty ones that are spread over fewer than ten atoms. The optical permittivity is from r²SCAN in VASP.", "check_against_measurements": {"summary": "Barriers for holes were compared with 18 photoemission values from three groups, mostly of simple oxides on GaN. A change of insulator within one group's values was 0.63 eV off, against 1.03 eV for predicting no change, but among the metal oxides alone it was hardly better than predicting no change. Barriers for electrons failed the same check (1.6 eV off, no better than no change), and oxynitrides, the interface's own dipole and the other properties are unchecked.", "properties": {"barrier for holes": {"bar": "missed, with an error in a change of 0.63 eV, where 0.5 was allowed and predicting no change gives 1.03", "least_change_taken_as_resolved": "0.65 eV"}}, "failed": {"barrier for electrons": "an error in a change of 1.63 eV, against a bar of 0.50 and 1.60 for predicting no change"}}, "known_limit": "Against 12 measured cases on GaN and SiC, ten of this method's conduction edges were within about 0.8 eV, as often high as low. MgO's was about 3 eV too low, and that of an oxide of Al and Ti 1.5 eV too high. So a change in the barrier for electrons between insulators was no better than predicting none.", "caveats": ["By our own rule, a cell is partly crystallised if its cations' strongest Bragg peak is over half a perfect crystal's. Glassy ones have 0.15 to 0.4 of it, and some lie between.", "The hybrid's gaps of these glasses can miss those of real films by about 2 eV either way. Silica's is 9.9 eV against a measured 8.9 (Afanas'ev and Stesmans, 2000), and MgO's barriers on GaN are 2.3 eV for holes and 0.1 for electrons, against a measured 1.2 and 2.8 (Supardan and colleagues, 2019)."], "quench_ps": 13.8, "partly_crystallised": false, "density_g_cm3": 4.347, "optical_permittivity_zz": 3.811, "gap_ev": {"r2scan": 2.361, "hse06": 3.131, "dielectric_dependent_pbe0": 3.948, "dielectric_dependent_pbe0_with_vibrations": 3.896}, "cations": {"Sr": {"anions_around": 5.444, "median_bond_angstrom": 2.541}, "Zr": {"anions_around": 4.833, "median_bond_angstrom": 2.079}}, "largest_force_left_ev_angstrom": 0.037, "structure_from_learned_potential": {"lattice_angstrom": [[12.407, 0.0, 0.0], [0.0, 12.407, 0.0], [0.0, 0.0, 12.407]], "sites_fractional": [["Zr", 0.9472, 0.3946, 0.2157], ["O", 0.4611, 0.9868, 0.2637], ["Zr", 0.691, 0.629, 0.1391], ["N", 0.7612, 0.5796, 0.5316], ["Sr", 0.8006, 0.7203, 0.8853], ["O", 0.3987, 0.0029, 0.4996], ["N", 0.3535, 0.6777, 0.5921], ["O", 0.9991, 0.4866, 0.0836], ["O", 0.6789, 0.6374, 0.7472], ["Zr", 0.3158, 0.0174, 0.3447], ["Sr", 0.5507, 0.5305, 0.848], ["Sr", 0.8809, 0.1987, 0.7249], ["O", 0.6475, 0.6294, 0.3044], ["O", 0.984, 0.1535, 0.4118], ["Sr", 0.6237, 0.8275, 0.3025], ["O", 0.7696, 0.8436, 0.4331], ["O", 0.9139, 0.785, 0.5941], ["Sr", 0.5999, 0.3054, 0.5788], ["Zr", 0.995, 0.9327, 0.9401], ["O", 0.7063, 0.1788, 0.4638], ["O", 0.7383, 0.3054, 0.9821], ["O", 0.2003, 0.0967, 0.4543], ["Zr", 0.1336, 0.8339, 0.309], ["Zr", 0.9298, 0.9193, 0.687], ["Sr", 0.422, 0.3284, 0.3158], ["O", 0.5312, 0.7908, 0.4726], ["Sr", 0.0033, 0.3671, 0.48], ["Sr", 0.8601, 0.454, 0.9412], ["O", 0.9007, 0.576, 0.785], ["N", 0.2636, 0.353, 0.8824], ["O", 0.8978, 0.6204, 0.3402], ["O", 0.4334, 0.1345, 0.9833], ["N", 0.703, 0.1245, 0.8276], ["O", 0.0796, 0.3876, 0.3039], ["Zr", 0.913, 0.759, 0.4234], ["Sr", 0.6968, 0.7746, 0.5983], ["O", 0.3706, 0.5382, 0.3432], ["Sr", 0.5537, 0.0752, 0.4145], ["Sr", 0.1202, 0.3725, 0.7453], ["Sr", 0.2987, 0.0332, 0.0813], ["Zr", 0.7783, 0.5303, 0.6861], ["O", 0.4589, 0.2328, 0.471], ["Sr", 0.1861, 0.7711, 0.0025], ["N", 0.7912, 0.7485, 0.1225], ["O", 0.3603, 0.8476, 0.042], ["Zr", 0.7612, 0.5254, 0.3756], ["Sr", 0.6188, 0.3824, 0.0983], ["Sr", 0.8336, 0.0297, 0.4012], ["Sr", 0.122, 0.3513, 0.0174], ["O", 0.9823, 0.3104, 0.8776], ["N", 0.8503, 0.985, 0.0149], ["O", 0.1845, 0.9812, 0.2455], ["O", 0.7717, 0.8804, 0.7551], ["O", 0.7338, 0.9781, 0.2315], ["N", 0.8475, 0.3759, 0.3508], ["O", 0.9827, 0.2558, 0.1428], ["O", 0.3213, 0.1248, 0.7765], ["O", 0.8974, 0.0471, 0.5897], ["N", 0.6245, 0.4098, 0.3969], ["N", 0.9603, 0.866, 0.298], ["O", 0.6767, 0.5724, 0.9852], ["O", 0.3824, 0.8788, 0.6988], ["Sr", 0.9795, 0.6581, 0.1685], ["Sr", 0.2129, 0.5887, 0.4594], ["O", 0.5412, 0.7204, 0.1289], ["Sr", 0.3289, 0.1692, 0.5866], ["O", 0.6053, 0.2333, 0.2246], ["Zr", 0.7084, 0.2868, 0.3442], ["Zr", 0.8551, 0.8927, 0.158], ["Zr", 0.6448, 0.2782, 0.846], ["O", 0.0851, 0.9581, 0.6345], ["Zr", 0.3501, 0.7284, 0.7445], ["Zr", 0.059, 0.0948, 0.5388], ["O", 0.4522, 0.6928, 0.871], ["O", 0.782, 0.4926, 0.1737], ["O", 0.0648, 0.2276, 0.6255], ["O", 0.0807, 0.7373, 0.4362], ["O", 0.0991, 0.4986, 0.5943], ["O", 0.934, 0.0357, 0.8181], ["O", 0.3115, 0.1625, 0.2562], ["Sr", 0.0508, 0.6703, 0.6863], ["Sr", 0.5146, 0.584, 0.4575], ["O", 0.5068, 0.2415, 0.7457], ["N", 0.5967, 0.9166, 0.9434], ["Zr", 0.3851, 0.2515, 0.8733], ["N", 0.292, 0.8397, 0.3831], ["Sr", 0.4956, 0.0346, 0.7978], ["O", 0.2061, 0.7406, 0.8045], ["Sr", 0.8843, 0.1842, 0.9951], ["Sr", 0.2134, 0.9658, 0.7725], ["Zr", 0.7417, 0.9799, 0.8827], ["Sr", 0.5804, 0.0678, 0.1187], ["N", 0.7192, 0.3814, 0.7393], ["O", 0.151, 0.9713, 0.9577], ["O", 0.173, 0.7242, 0.1989], ["O", 0.5202, 0.3537, 0.9321], ["Sr", 0.1151, 0.1794, 0.2777], ["Zr", 0.4999, 0.7951, 0.9917], ["O", 0.9852, 0.8234, 0.8214], ["Zr", 0.386, 0.8345, 0.5188], ["Sr", 0.3667, 0.704, 0.2373], ["O", 0.9987, 0.8198, 0.057]]}, "structure_after_r2scan": {"lattice_angstrom": [[12.288, -0.042, -0.133], [-0.042, 12.294, -0.452], [-0.133, -0.452, 12.399]], "sites_fractional": [["Zr", 0.9784, 0.401, 0.2239], ["O", 0.488, 0.9894, 0.3242], ["Zr", 0.6621, 0.6407, 0.1339], ["N", 0.7911, 0.58, 0.5362], ["Sr", 0.7711, 0.7253, 0.9182], ["O", 0.39, 0.0024, 0.5354], ["N", 0.334, 0.6707, 0.5833], ["O", 0.0175, 0.4898, 0.1007], ["O", 0.5877, 0.5297, 0.6742], ["Zr", 0.3326, 0.0229, 0.3683], ["Sr", 0.495, 0.4958, 0.8483], ["Sr", 0.9191, 0.2193, 0.7371], ["O", 0.6364, 0.6235, 0.2996], ["O", 0.9947, 0.1711, 0.4102], ["Sr", 0.6098, 0.8335, 0.3157], ["O", 0.7681, 0.8559, 0.4347], ["O", 0.9247, 0.804, 0.5749], ["Sr", 0.5913, 0.3214, 0.5824], ["Zr", 0.9822, 0.906, 0.9205], ["O", 0.7143, 0.1859, 0.4662], ["O", 0.7892, 0.2748, 0.9469], ["O", 0.2206, 0.1279, 0.4585], ["Zr", 0.1409, 0.8388, 0.2993], ["Zr", 0.9616, 0.937, 0.673], ["Sr", 0.4311, 0.3231, 0.325], ["O", 0.5296, 0.7985, 0.5065], ["Sr", 0.9747, 0.3726, 0.496], ["Sr", 0.8833, 0.4531, 0.9276], ["O", 0.8382, 0.5883, 0.7905], ["N", 0.3143, 0.3797, 0.8998], ["O", 0.8816, 0.6264, 0.3188], ["O", 0.4214, 0.1299, 0.0015], ["N", 0.6562, 0.0926, 0.8021], ["O", 0.0867, 0.406, 0.3399], ["Zr", 0.9144, 0.7692, 0.403], ["Sr", 0.7221, 0.7798, 0.5984], ["O", 0.3636, 0.5196, 0.3542], ["Sr", 0.5716, 0.0531, 0.4948], ["Sr", 0.1589, 0.4194, 0.7517], ["Sr", 0.2813, 0.0222, 0.0868], ["Zr", 0.7466, 0.5087, 0.676], ["O", 0.4639, 0.2155, 0.4765], ["Sr", 0.1844, 0.751, 0.9785], ["N", 0.7595, 0.7681, 0.1322], ["O", 0.3618, 0.8659, 0.9847], ["Zr", 0.7533, 0.5329, 0.3781], ["Sr", 0.6825, 0.3544, 0.0921], ["Sr", 0.8418, 0.0448, 0.4081], ["Sr", 0.1578, 0.3729, 0.0209], ["O", 0.0295, 0.3334, 0.8779], ["N", 0.8501, 0.9808, 0.0092], ["O", 0.191, 0.99, 0.2623], ["O", 0.8208, 0.8724, 0.777], ["O", 0.7226, 0.0017, 0.2405], ["N", 0.8319, 0.3841, 0.3057], ["O", 0.0338, 0.2655, 0.1438], ["O", 0.3286, 0.133, 0.7919], ["O", 0.9171, 0.0677, 0.5911], ["N", 0.6288, 0.4153, 0.4134], ["N", 0.956, 0.8715, 0.2786], ["O", 0.603, 0.63, 0.9735], ["O", 0.3303, 0.8669, 0.7133], ["Sr", 0.9543, 0.6696, 0.1456], ["Sr", 0.1891, 0.5719, 0.4523], ["O", 0.5083, 0.7373, 0.1408], ["Sr", 0.3409, 0.1846, 0.613], ["O", 0.5981, 0.2518, 0.2236], ["Zr", 0.7025, 0.2862, 0.3478], ["Zr", 0.8307, 0.9141, 0.1615], ["Zr", 0.6628, 0.2581, 0.828], ["O", 0.1098, 0.9839, 0.6169], ["Zr", 0.3071, 0.7081, 0.738], ["Zr", 0.0776, 0.1196, 0.5361], ["O", 0.4179, 0.6757, 0.8536], ["O", 0.7731, 0.5282, 0.0868], ["O", 0.0859, 0.253, 0.6316], ["O", 0.078, 0.7372, 0.4085], ["O", 0.0806, 0.5027, 0.5959], ["O", 0.9697, 0.0484, 0.8193], ["O", 0.3411, 0.1452, 0.2526], ["Sr", 0.0029, 0.66, 0.6906], ["Sr", 0.5019, 0.5853, 0.4909], ["O", 0.5039, 0.2783, 0.7477], ["N", 0.6086, 0.8736, 0.9187], ["Zr", 0.4093, 0.2505, 0.8903], ["N", 0.2972, 0.8423, 0.3837], ["Sr", 0.4593, 0.9917, 0.8392], ["O", 0.1772, 0.6368, 0.8003], ["Sr", 0.9434, 0.1688, 0.9922], ["Sr", 0.1932, 0.9967, 0.7916], ["Zr", 0.7311, 0.9741, 0.8776], ["Sr", 0.5376, 0.0787, 0.1646], ["N", 0.7552, 0.3488, 0.7209], ["O", 0.1227, 0.9609, 0.9813], ["O", 0.1758, 0.734, 0.1755], ["O", 0.5631, 0.3314, 0.9451], ["Sr", 0.1419, 0.1899, 0.2892], ["Zr", 0.4967, 0.7684, 0.9777], ["O", 0.0534, 0.8461, 0.778], ["Zr", 0.3722, 0.8339, 0.536], ["Sr", 0.359, 0.6753, 0.2489], ["O", 0.9741, 0.7575, 0.976]]}, "run_times": ["r²SCAN and HSE06 on the channel's crystal in our DFT code (4 atoms): 11 s on 16 vCPUs (Intel Xeon).", "melt, quench and vibrations of the glass with PET-MAD, 6 runs (102 atoms): 795 to 1,786 s each on 4 vCPUs (AMD EPYC, Intel Xeon).", "r²SCAN relaxation of the glass in our DFT code, 6 runs (102 atoms): 245 to 1,471 s each on 16 vCPUs (AMD EPYC, Intel Xeon).", "levels of the glass in our DFT code, once with HSE06 and twice with dielectric-dependent PBE0, 6 runs (102 atoms): 294 to 560 s each on 16 vCPUs (AMD EPYC, Intel Xeon).", "melt and quench of the insulator on the channel with PET-MAD, 10 runs (285 atoms): 606 to 1,648 s each on 16 vCPUs (AMD EPYC, Intel Xeon).", "r²SCAN relaxation of the stack in our DFT code, 10 runs (375 atoms): 519 to 2,625 s each on 16 vCPUs (AMD EPYC, Intel Xeon)."]}